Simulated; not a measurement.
{"formula": "Pb2HgO2BrCl", "space_group": "Cm", "property": "refractive index and optical absorption", "method": {"name": "r²SCAN by independent particles, moved to HSE06's gap, without excitons, local fields, phonons or spin–orbit coupling", "program": "dft", "known_error": "In our tests on 54 crystals with direct gaps over 1.2 eV, it missed the refractive index measured below the gap by 3% on average, while Abbe numbers were about a quarter too high, and absorption near the edge was often only half the measured."}, "notes": ["Local fields would lower the index and the absorption most for light polarised perpendicular to its layers. In our tests on four layered semiconductors, that index less the one within the layers was 0.2 to 0.6 too high, so a large birefringence may be half the real one, and a small one many times too small or of the wrong sign. If p, d or f levels of Pb and Hg form a band edge, spin–orbit coupling mixes them, which can brighten a weak or forbidden transition, though not one that parity forbids, and can shrink the spread between polarisations.", "The onsets share the error of HSE06's gap. In our tests on ten halides of Tl or Pb, HSE06 without spin–orbit coupling missed the measured gap by 0.3 eV on average, either way.", "In our tests on five halides of Tl or Pb, HSE06's gap with the coupling was 0.4 to 1.0 eV narrower than the measured one.", "Coordinates of k are in the reciprocal axes of the conventional cell.", "The remaining notes are on the crystal's structure and ground state.", "The gap in r²SCAN is typically 20 to 30% too narrow, by our tests.", "With spin–orbit coupling a gap in r²SCAN is usually too narrow, so it needn't be nearer the real one than the gap without."], "caution": "Some of these results are doubtful; see the notes after them.", "values": {"refractive_index_at_long_wavelengths": 2.23, "electronic_permittivity": 4.97, "refractive_index_at_589_nm": 2.33, "refractive_index_at_589_nm_by_polarisation": {"nearly perpendicular to the ab plane": 2.27, "along b": 2.33, "at 3° from a": 2.38}, "birefringence_at_long_wavelengths": 0.101, "birefringence_at_589_nm": 0.115, "abbe_number": 17, "onset_of_direct_absorption_at_1_per_μm_eV": 3.58, "onset_above_band_gap_eV": 0.33, "onset_of_direct_absorption_at_10_per_μm_eV": 4.05, "direct_absorption_at_589_nm_per_μm": 0, "efficiency_of_an_ideal_solar_cell_0.5_μm_thick_by_direct_absorption_percent": 0.9}, "structure": {"cell": {"a": 11.898, "b": 3.964, "c": 8.2, "beta": 123.32}, "sites": [["Pb", "2a", 0, 0, 0], ["Pb", "2a", 0.3622, 0, 0.5315], ["Hg", "2a", 0.181, 0, 0.7627], ["O", "2a", 0.373, 0, 0.826], ["O", "2a", 0.9915, 0, 0.7067], ["Br", "2a", 0.7567, 0, 0.1095], ["Cl", "2a", 0.6302, 0, 0.4416]], "relaxed_in": "r²SCAN", "starting_structure": "a calculated one from the Open Quantum Materials Database"}, "ground_state": {"method": "r²SCAN", "program": "dft", "energy_above_hull_meV_per_atom": 2, "magnetic_order": "none"}, "notes_on_the_results": {"notes": ["Every transition is moved up by 0.55 eV, which makes the least direct gap 3.47 eV, as in HSE06. The band gap in HSE06 is 3.25 eV, and without phonons nothing is absorbed between the two.", "The transition across r²SCAN's least direct gap, at the zone-boundary point k = (1, 0, −0.5), is weak: its Kane energy 2|p|²/m is 0.65 eV, as a mean over polarisations. The first transition at that point whose mean Kane energy is 1 eV or more lies 0.41 eV higher.", "Some polarisation reaches 1 per μm at 3.50 eV, and at 3.75 eV all of them do, a spread of 0.25 eV. The first polarisation lies at 59° from a and the last along b, 90° apart.", "Up to 10 eV, the mean ε₂, smoothed by 0.1 eV, has peaks of 7.0 at 5.4 eV and 7.4 at 7.7 eV.", "Spin–orbit coupling, which is left out, narrows the least direct gap by 0.19 eV, and may move the onsets by as much."]}, "run_times": {"this_property": ["HSE06 single point with band energies (7 atoms, 72 k-points, bands at 4 k-points): 22 s on 16 vCPUs (Intel Xeon).", "r²SCAN single point with independent-particle optics (7 atoms, 108 k-points, 68 bands, k·p interpolation between the k-points): 43 s on 4 vCPUs (Intel Xeon).", "r²SCAN single point with independent-particle optics (7 atoms, 108 k-points, 1 k-point for the optics, 15 empty bands): 20 s on 4 vCPUs (Intel Xeon).", "Together these used 10 vCPU-minutes."]}}